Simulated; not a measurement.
{"formula": "Sr2CdPtO6", "space_group": "P2_1/c", "property": "electric field gradients and quadrupole couplings", "method": {"name": "r²SCAN", "program": "dft", "known_error": "In our tests on 74 crystals, none a known magnet or with a U, 83 quadrupole couplings lay typically 10% from the measured ones, but small ones can be far off, and in four salts with nearly degenerate d orbitals Fe's Mössbauer splittings were mostly 1.6 to 3 times too large."}, "notes": ["The gradients are for atoms at rest. Vzz is the tensor's principal value of largest size. A coupling is the size of eQVzz/h, for the isotope's tabulated quadrupole moment Q (Stone, IAEA, INDC(NDS)-0833, 2021). A site's number counts its element's sites in the structure's order.", "Spin–orbit coupling is left out, which can move the gradients at and beside Pt. In our tests it moved some heavy elements' by next to nothing, and Bi's in Bi₂Se₃ by over half.", "The gradients are those of the magnetic state, whose order, uneven filling of the orbitals or slight distortion can give a site a gradient or an asymmetry that the structure's symmetry forbids. Where it makes a site's atoms differ, the largest is given. An NQR line leaves out the hyperfine field of that order, which would split it.", "The remaining notes are on the crystal's structure and ground state.", "Without a U, r²SCAN can turn an insulating oxide or halide with moments into a metal.", "The magnetic orders were compared without spin–orbit coupling, which is strong on Pt, and can change which is lowest.", "r²SCAN can give a metal moments that are too large, or that the real one lacks, and can choose the wrong order."], "caution": "Some of these results are doubtful; see the notes after them.", "structure": {"cell": {"a": 5.719, "b": 5.865, "c": 9.91, "beta": 124.96}, "sites": [["Sr", "4e", 0.2604, 0.0492, 0.7498], ["Cd", "2a", 0, 0, 0], ["Pt", "2d", 0.5, 0, 0.5], ["O", "4e", 0.1825, 0.0275, 0.2676], ["O", "4e", 0.2648, 0.6872, 0.0407], ["O", "4e", 0.3644, 0.225, 0.0486]], "relaxed_in": "r²SCAN", "starting_structure": "a calculated one from the Alexandria database"}, "values": {"sites": {"Sr": {"Vzz_1e21_V_per_m2": -4.35, "asymmetry": 0.25, "isotope": "87Sr", "quadrupole_coupling_size_MHz": 32.1, "highest_NQR_line_MHz": 5.32}, "Cd": {"Vzz_1e21_V_per_m2": -2.29, "asymmetry": 0.29}, "Pt": {"Vzz_1e21_V_per_m2": null}, "O1": {"Vzz_1e21_V_per_m2": 12.1, "asymmetry": 0.05, "Vzz_axis": "towards a neighbouring Pt", "isotope": "17O", "quadrupole_coupling_size_MHz": 7.5, "highest_NQR_line_MHz": 2.25}, "O2": {"Vzz_1e21_V_per_m2": 11.2, "asymmetry": 0.12, "Vzz_axis": "towards a neighbouring Pt", "isotope": "17O", "quadrupole_coupling_size_MHz": 6.93, "highest_NQR_line_MHz": 2.07}, "O3": {"Vzz_1e21_V_per_m2": 11.9, "asymmetry": 0.11, "Vzz_axis": "towards a neighbouring Pt", "isotope": "17O", "quadrupole_coupling_size_MHz": 7.34, "highest_NQR_line_MHz": 2.2}}}, "ground_state": {"method": "r²SCAN", "program": "dft", "energy_above_hull_meV_per_atom": 56, "magnetic_order": "ferromagnetic"}, "notes_on_the_results": {"notes": ["In 10²¹ V/m², Vzz comes out as −5.39 (asymmetry 0.62) at Pt. That isn't given as a value, since it's what is left of large parts that cancel, on which our codes have disagreed.", "By Löwdin's projections, O1's p orbital along the axis of Vzz holds 1.49 electrons, and the two across it 1.74 each on average; O2's p orbital along the axis of Vzz holds 1.50 electrons, and the two across it 1.73 each on average; O3's p orbital along the axis of Vzz holds 1.48 electrons, and the two across it 1.74 each on average. These counts move charge from anions to cations, so they compare only between sites with like neighbours, and to about 0.03 electron. In our tests such counts followed large changes of a gradient, but not always those of about 10%.", "At Sr and Cd, a coarser mesh of k-points may change the gradient by up to a quarter, or by 0.04 × 10²¹ V/m² where it is small.", "The remaining notes are on the crystal's structure and ground state.", "Spin–orbit coupling takes the ground state's density of states at the Fermi level from 0.47 to 0.22 per eV per atom.", "By the formula's charges, its Pt has four 5d electrons, and in an octahedron spin–orbit coupling usually leaves such an ion with no moment (J = 0). So the real crystal may well have no moments on Pt, and no order of them. In our tests K₂OsBr₆ and Ba₂YIrO₆ kept their moments even with the coupling, though both are really non-magnetic (Warzanowski et al., doi:10.1103/PhysRevB.108.125120, 2023; and Hammerath et al., arXiv:1707.06027, 2017)."]}, "run_times": {"this_property": ["r²SCAN single point with electric field gradients, 2 runs (20 atoms, spin-polarised): 61 s (672 k-points) and 2.0 min (350 k-points) on 16 vCPUs.", "r²SCAN single point (20 atoms, 480 k-points, spin-polarised): 2.2 min on 16 vCPUs (Intel Xeon).", "Together these used 83 vCPU-minutes."]}}